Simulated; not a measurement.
{"formula": "CaLa3Fe4O12", "space_group": "Pm", "property": "altermagnetism and spin splitting", "method": {"name": "r²SCAN+U (U = 2.5 eV on Fe)", "program": "dft", "known_error": "Its classing of a given order agreed with a second analysis for all 137 antiferromagnets in our tests, so it is as sure as the calculated order and structure."}, "notes": ["The remaining notes are on the crystal's structure and ground state.", "r²SCAN+U can choose the wrong magnetic order, or give one to a crystal that really has none."], "caution": "The crystal's structure or ground state is in some doubt; see the notes after the results.", "structure": {"cell": {"a": 5.494, "b": 7.836, "c": 5.514, "beta": 89.35}, "sites": [["Ca", "1a", 0.0026, 0, -0.0059], ["La", "1a", 0.487, 0, 0.5024], ["La", "1b", 0.4968, 0.5, 0.5621], ["La", "1b", 0.986, 0.5, 0.0605], ["Fe", "2c", 0.4921, 0.2444, 0.0316], ["Fe", "2c", 0.9921, 0.2453, 0.5317], ["O", "1a", 0.5747, 0, 0.0446], ["O", "1a", 0.9208, 0, 0.5572], ["O", "1b", 0.0609, 0.5, 0.5179], ["O", "1b", 0.4218, 0.5, 0.0262], ["O", "2c", 0.2086, 0.2072, 0.2475], ["O", "2c", 0.2768, 0.216, 0.7473], ["O", "2c", 0.7095, 0.2881, 0.3153], ["O", "2c", 0.7706, 0.2912, 0.8115]], "relaxed_in": "r²SCAN+U (U = 2.5 eV on Fe)", "starting_structure": "a calculated one from the Materials Project"}, "values": {"is_altermagnet": false, "largest_spin_moment_within_a_sphere_μB": 3.81, "best_other_order_less_best_altermagnet_meV_per_magnetic_atom": -28}, "ground_state": {"method": "r²SCAN+U", "program": "dft", "energy_above_hull_meV_per_atom": 10, "magnetic_order": "antiferromagnetic"}, "notes_on_the_results": {"notes": ["In the calculated order, spins are opposed in all of the Fe1–Fe1 pairs at 3.83 Å and in all of the Fe2–Fe2 pairs at 3.84 Å. An element's sites are numbered as they come in the structure. The real crystal's pattern can be another.", "It isn't an altermagnet, since a translation takes one spin's atoms to the other's, which makes the two spins' bands the same at every k-point. Of the orders that were searched, the best altermagnet lies 28 meV per Fe higher. That compares the best order of each sort on the structure and k-points of the search's rougher runs, and so leaves out what each gains by relaxing.", "The remaining notes are on the crystal's structure and ground state.", "The ground state's Fermi level lies about 0.4 eV below a gap of about 1.6 eV, with 2 holes between them for every 40 atoms. A functional without exact exchange, or a high symmetry, can spread out a carrier that the real crystal traps.", "The crystal comes out as a metal with its U, which suits insulators: a U favours moments, and an order of charges or orbitals that would open a gap can be missed."]}}